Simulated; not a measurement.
{"material": "PdSi on GaN(000-1)", "family": "contacts to nitride semiconductors", "design": {"semiconductor": "GaN", "face": "(000-1)", "contact": "PdSi"}, "name": "PdSi on GaN(000-1)", "semiconductor": "GaN", "semiconductor_face": "(000-1)", "contact": "PdSi", "contact_structure": "MnP type", "contact_space_group": "Pnma", "spin": "none, so any magnetic order is left out", "terminating_element": null, "segregated_element": null, "method": "Periodic cells of alternating semiconductor and contact, each with two interfaces and its own orientation of the contact, which takes the strain. The learned potential PET-MAD chose each cell's endings and arrangement. Our DFT code then relaxed all but the semiconductor's middle in r²SCAN (PAW, 480 eV). A barrier joins r²SCAN's Fermi level to the bulk's HSE06 band edges through the electrostatic potential in that middle, with spin–orbit coupling in the valence edge. It is the named face's, and the interface energy is the mean of that face's and the opposite one's. The interface energy is against the bulk semiconductor and the strained contact, whose strain energy is the learned potential's, at the chemical potentials given, which are in the middle of any range that is left free, and against the pure element for any added atoms. That with no reservoir has each cell at the potentials that favour it least, of those that the two crystals allow. A relaxation has settled once its forces are under 0.12 eV/Å and the next step promises under 0.03 eV, or once they are under 0.35 eV/Å and two steps have gained under 0.03 eV.", "check_against_measurements": {"summary": "This method failed its comparison with measurements on such contacts. Against published electron barriers of 13 contacts on GaN and AlN, it was 1.16 eV off (root mean square), though studies of n-type and p-type layers differ by more than that among themselves. Within one study, the difference between two contacts was 1.00 eV off, which is worse than the 0.42 eV of predicting none. AlGaN₂, BN, most compounds and interface energies are unchecked. That comparison came before the search was made to favour stoichiometric faces, and a rerun of most of its cases was still worse than predicting none. The calculated gaps of GaN and AlN are 3.15 and 5.61 eV, against a measured 3.43 (Liu et al., MRS Proceedings) and 6.02 (Physical Review B 82, 075208, 2010). So these values are this method's, and aren't known to be a real contact's.", "properties": {}}, "notes": ["with one cell, the barrier is that of the arrangement found, and another search could give a different one", "on this polar face the barrier is rough, as the potential's slope in the semiconductor's middle is followed in a straight line to the face", "every interface is clean and at 0 K; the search lets the outer 3 to 4 Å of each crystal mix, which for a reactive metal can take up most or all of the contact, as that may be only 11 Å thick", "the search is short and can miss the lowest arrangement, and the barriers have no image lowering or band bending", "the k-mesh is shifted to leave out the zone's centre, so states at a band's very edge aren't sampled; a negative barrier means that the Fermi level lies in the band, and its size is rough", "VASP supplied the band edges' small steps from the k-mesh to the true extrema, and the spin–orbit shift", "in choosing the cells, any more or less N than a stoichiometric face has was priced at whichever end of the semiconductor's range of chemical potentials favours it least", "the search could add or remove outer atoms, so the element that meets the contact needn't be the one that usually ends this face"], "electron_barrier_eV": 1.29, "hole_barrier_eV": 1.86, "hse06_band_gap_eV": 3.15, "interface_energy_J_per_m2": 1.01, "interface_energy_with_no_reservoir_J_per_m2": 1.25, "values_are": "means over the cells", "cells_without_a_result": 0, "barrier_standard_error_eV": 0.27, "barrier_standard_error_is": "from the 0.27 eV by which such a contact's cells usually scatter", "chemical_potentials_against_the_elements_eV": {"Ga": -0.65, "N": -0.65, "Pd": -0.51, "Si": -0.51}, "cells": [{"contact_face": "(010)", "contact_strains_percent": [4.0, -1.1], "area_angstrom2": 35.2, "formula": "Ga36N36Pd18Si16", "electron_barrier_eV": 1.29, "hole_barrier_eV": 1.86, "interface_energy_J_per_m2": 1.01, "rough_electron_barrier_at_the_opposite_face_eV": 1.27, "k_mesh": [6, 4, 1], "largest_force_eV_per_angstrom": 0.08, "relaxation_settled": true, "thickest_mixed_layer_angstrom": 0.0, "contact_atoms": 34, "contact_atoms_over_3.6_angstrom_from_the_semiconductors": 24, "structure_from_the_learned_potential": {"lattice_angstrom": [[4.783, 2.761, 0.0], [-3.188, 5.523, 0.0], [-3.368, 1.75, 37.678]], "species": ["Si", "Si", "Pd", "Pd", "Pd", "Pd", "Si", "Si", "Pd", "Pd", "Ga", "Ga", "Ga", "Ga", "N", "N", "N", "N", "Ga", "Ga", "Ga", "Ga", "N", "N", "N", "N", "Ga", "Ga", "Ga", "Ga", "N", "N", "N", "N", "Ga", "Ga", "Ga", "Ga", "N", "N", "N", "N", "Ga", "Ga", "Ga", "Ga", "N", "N", "N", "N", "Ga", "Ga", "Ga", "Ga", "N", "N", "N", "N", "Ga", "Ga", "Ga", "Ga", "N", "N", "N", "N", "Ga", "Ga", "Ga", "Ga", "N", "N", "N", "N", "Ga", "Ga", "Ga", "Ga", "N", "N", "N", "N", "Si", "Si", "Pd", "Pd", "Pd", "Pd", "Si", "Si", "Si", "Pd", "Pd", "Si", "Pd", "Si", "Si", "Pd", "Si", "Pd", "Pd", "Si", "Pd", "Si", "Si", "Pd"], "cartesian_positions_angstrom": [[0.198, 2.423, -15.197], [0.617, 7.229, -15.195], [-1.77, 4.034, -15.215], [1.023, 4.717, -15.212], [2.156, 2.481, -13.609], [0.049, 0.612, -13.602], [2.837, 4.713, -13.419], [-0.864, 5.607, -13.412], [-0.233, 3.45, -12.785], [1.294, 6.34, -12.785], [4.773, 2.739, -10.81], [1.573, 2.758, -10.808], [0.027, 5.508, -10.65], [-1.589, 2.785, -10.65], [1.585, 0.914, -10.126], [3.182, 3.671, -10.126], [0.021, 3.681, -9.988], [1.607, 6.456, -9.989], [1.586, 0.919, -8.126], [3.186, 3.67, -8.126], [1.597, 6.448, -8.041], [0.009, 3.676, -8.04], [-0.013, 5.528, -7.462], [3.19, 5.503, -7.462], [1.608, 2.748, -7.473], [-0.001, 0.013, -7.473], [-1.593, 2.753, -5.498], [-0.006, 5.526, -5.498], [0.001, 0.007, -5.506], [1.602, 2.757, -5.506], [1.594, 6.445, -4.881], [-1.597, 6.443, -4.872], [3.189, 3.678, -4.872], [0.003, 3.679, -4.881], [1.594, 6.443, -2.917], [-1.594, 6.443, -2.917], [3.188, 3.682, -2.917], [0.0, 3.682, -2.917], [-1.594, 2.761, -2.277], [0.0, 5.522, -2.277], [0.0, 0.0, -2.277], [1.594, 2.761, -2.277], [-1.594, 2.761, -0.32], [0.0, 5.522, -0.32], [0.0, 0.0, -0.32], [1.594, 2.761, -0.32], [1.594, 6.443, 0.32], [-1.594, 6.443, 0.32], [3.188, 3.682, 0.32], [0.0, 3.682, 0.32], [1.594, 6.443, 2.277], [-1.594, 6.443, 2.277], [3.188, 3.682, 2.277], [0.0, 3.682, 2.277], [-1.594, 2.761, 2.917], [0.0, 5.522, 2.917], [0.0, 0.0, 2.917], [1.594, 2.761, 2.917], [-1.594, 2.766, 4.859], [0.002, 5.523, 4.859], [0.001, 0.002, 4.869], [1.595, 2.765, 4.869], [1.593, 6.438, 5.513], [-1.587, 6.441, 5.508], [3.189, 3.692, 5.507], [-0.006, 3.686, 5.513], [1.596, 6.434, 7.458], [-0.01, 3.693, 7.458], [-1.582, 6.434, 7.452], [3.184, 3.702, 7.453], [1.587, 8.276, 8.051], [1.581, 2.764, 8.051], [0.017, 5.519, 8.152], [-1.592, 2.783, 8.152], [-0.016, 0.051, 9.978], [1.627, 2.729, 9.979], [-0.016, 5.538, 10.12], [3.19, 5.508, 10.121], [3.163, 3.672, 10.595], [-1.62, 6.432, 10.596], [1.608, 6.485, 10.792], [0.039, 3.681, 10.792], [1.626, 6.968, 12.501], [0.466, 3.454, 12.502], [2.898, 3.037, 12.724], [0.886, 0.999, 12.724], [1.524, 5.084, 14.121], [-1.217, 4.305, 14.124], [-0.392, 6.648, 14.129], [-0.818, 1.865, 14.131], [1.617, 6.902, 15.831], [0.816, 0.941, 15.781], [2.815, 2.999, 15.784], [0.409, 3.479, 15.832], [1.572, 5.055, 17.484], [-0.445, 6.683, 17.465], [-0.813, 1.802, 17.464], [-1.216, 4.358, 17.484], [1.624, 6.906, 19.152], [0.803, 0.945, 19.163], [2.814, 2.984, 19.164], [0.414, 3.48, 19.153], [1.562, 5.064, 20.839], [-0.433, 6.67, 20.836], [-0.816, 1.82, 20.836], [-1.214, 4.346, 20.846]]}, "structure_relaxed_in_r2scan": {"lattice_angstrom": [[4.783, 2.761, 0.0], [-3.188, 5.523, 0.0], [-3.258, 1.812, 37.723]], "species": ["Si", "Si", "Pd", "Pd", "Pd", "Pd", "Si", "Si", "Pd", "Pd", "Ga", "Ga", "Ga", "Ga", "N", "N", "N", "N", "Ga", "Ga", "Ga", "Ga", "N", "N", "N", "N", "Ga", "Ga", "Ga", "Ga", "N", "N", "N", "N", "Ga", "Ga", "Ga", "Ga", "N", "N", "N", "N", "Ga", "Ga", "Ga", "Ga", "N", "N", "N", "N", "Ga", "Ga", "Ga", "Ga", "N", "N", "N", "N", "Ga", "Ga", "Ga", "Ga", "N", "N", "N", "N", "Ga", "Ga", "Ga", "Ga", "N", "N", "N", "N", "Ga", "Ga", "Ga", "Ga", "N", "N", "N", "N", "Si", "Si", "Pd", "Pd", "Pd", "Pd", "Si", "Si", "Si", "Pd", "Pd", "Si", "Pd", "Si", "Si", "Pd", "Si", "Pd", "Pd", "Si", "Pd", "Si", "Si", "Pd"], "cartesian_positions_angstrom": [[0.167, 2.346, -15.199], [0.527, 7.248, -15.199], [-1.882, 3.933, -15.255], [0.875, 4.679, -15.255], [2.122, 2.434, -13.501], [-0.015, 0.612, -13.5], [2.762, 4.694, -13.519], [-0.927, 5.56, -13.518], [-0.323, 3.446, -12.818], [1.233, 6.274, -12.818], [4.777, 2.763, -10.833], [1.594, 2.753, -10.832], [0.036, 5.518, -10.662], [-1.579, 2.792, -10.662], [1.601, 0.916, -10.11], [3.19, 3.687, -10.11], [0.044, 3.685, -10.0], [1.621, 6.477, -10.0], [1.601, 0.927, -8.137], [3.199, 3.682, -8.137], [1.611, 6.462, -8.062], [0.026, 3.685, -8.062], [0.004, 5.536, -7.456], [3.203, 5.517, -7.456], [1.621, 2.757, -7.463], [0.011, 0.024, -7.463], [-1.588, 2.758, -5.505], [0.001, 5.528, -5.505], [0.006, 0.01, -5.511], [1.607, 2.76, -5.511], [1.6, 6.449, -4.873], [-1.59, 6.446, -4.865], [3.194, 3.683, -4.865], [0.008, 3.683, -4.873], [1.594, 6.443, -2.917], [-1.594, 6.443, -2.917], [3.188, 3.682, -2.917], [0.0, 3.682, -2.917], [-1.594, 2.761, -2.277], [0.0, 5.522, -2.277], [0.0, 0.0, -2.277], [1.594, 2.761, -2.277], [-1.594, 2.761, -0.32], [0.0, 5.522, -0.32], [0.0, 0.0, -0.32], [1.594, 2.761, -0.32], [1.594, 6.443, 0.32], [-1.594, 6.443, 0.32], [3.188, 3.682, 0.32], [0.0, 3.682, 0.32], [1.594, 6.443, 2.277], [-1.594, 6.443, 2.277], [3.188, 3.682, 2.277], [0.0, 3.682, 2.277], [-1.594, 2.761, 2.917], [0.0, 5.522, 2.917], [0.0, 0.0, 2.917], [1.594, 2.761, 2.917], [-1.595, 2.764, 4.865], [0.001, 5.522, 4.865], [0.0, 0.0, 4.878], [1.594, 2.763, 4.878], [1.594, 6.437, 5.507], [-1.586, 6.44, 5.504], [3.189, 3.692, 5.504], [-0.006, 3.686, 5.507], [1.599, 6.432, 7.462], [-0.009, 3.695, 7.462], [-1.577, 6.434, 7.461], [3.187, 3.705, 7.461], [1.591, 8.275, 8.039], [1.583, 2.766, 8.039], [0.021, 5.52, 8.147], [-1.588, 2.784, 8.147], [-0.013, 0.049, 9.977], [1.628, 2.731, 9.977], [-0.019, 5.541, 10.131], [3.192, 5.502, 10.131], [3.169, 3.666, 10.579], [-1.621, 6.44, 10.579], [1.613, 6.488, 10.789], [0.045, 3.681, 10.789], [1.62, 6.973, 12.505], [0.468, 3.445, 12.505], [2.907, 2.988, 12.723], [0.849, 1.03, 12.723], [1.49, 5.098, 14.113], [-1.22, 4.271, 14.113], [-0.447, 6.642, 14.178], [-0.853, 1.822, 14.178], [1.629, 6.893, 15.858], [0.814, 0.929, 15.83], [2.801, 3.01, 15.832], [0.403, 3.494, 15.858], [1.546, 5.085, 17.546], [-0.492, 6.67, 17.461], [-0.85, 1.769, 17.461], [-1.205, 4.327, 17.544], [1.66, 6.919, 19.202], [0.791, 0.984, 19.157], [2.837, 2.962, 19.156], [0.44, 3.509, 19.202], [1.553, 5.061, 20.842], [-0.449, 6.655, 20.851], [-0.843, 1.815, 20.851], [-1.222, 4.345, 20.844]]}}], "notes_on_the_results": {"notes": ["the search could add or remove atoms at the chemical potentials given, as if from a reservoir, and the interface energy includes what that gained; had the two crystals been their only source, with pure elements left over, the same cells would give 1.25 J/m², or less if those elements reacted in turn"]}, "run_times": ["structure search with the learned potential PET-MAD (106 atoms): 576 s on 16 vCPUs (AMD EPYC).", "r²SCAN relaxation in our DFT code (106 atoms): 114 s on 16 vCPUs (AMD EPYC).", "r²SCAN single point in our DFT code (106 atoms): 390 s on 16 vCPUs (AMD EPYC)."]}